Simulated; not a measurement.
{"property": "migration barrier, by several methods", "host": "Ga2O3", "host_structure": "β-phase", "defect": "interstitial Ni", "charge": 1, "unpaired_electrons": 1, "definition": "The highest point of the lowest path that was found on which the guest can travel without end in at least one direction, counted from the defect's lowest form (a form is a relaxed local minimum), at a fixed charge and spin. As for diffusion in equilibrium, the path needn't pass through that form, though a guest that starts there has to get out of it first. The guest may take a host atom's site while that atom stays beside it (within 3.3 Å for the lowest form, unless the path has a lower one, and about 4.5 Å on the way, or 0.3 Å more in the larger cell). It leaves out the energy to form the defect, and any trapping at others. That path is r²SCAN's, for travel along [0 1 0]. A rough first look in r²SCAN tried the charges +2, +1 and 0. This one was taken as the lowest of those over part of the gap. It needn't be the stable one at a given Fermi level.", "in_every_method": "The structures are r²SCAN's, in fixed supercells on the host's r²SCAN lattice, and the other methods' values are at those. A method shares the doubts of those that it builds on. There is no zero-point, thermal or spin–orbit term, and the two functionals have no added dispersion term. The number of unpaired electrons is held. A charged cell has a uniform background, and no correction, which would nearly cancel in a barrier.", "check_against_measurements": "The only measured barriers of interstitials in oxides were of H, Li and He in TiO₂, SnO₂ and In₂O₃. The methods agreed far better with each other than with those. The search can miss a lower form or path, which no later method would mend, and a measured barrier can include trapping or be along a harder direction.", "methods": [{"method": "r²SCAN", "program": "dft", "how": "Plane-wave PAW DFT, on the host's r²SCAN lattice, with the supercell fixed and all atoms free. Forms were relaxed from many starts and joined by climbing-image elastic bands, in r²SCAN at 420 eV, in 90 sites with one mean-value k-point. The search then went on from its low forms and hops in 240 sites with one mean-value k-point. In all it took 100 relaxations and 60 bands in r²SCAN. r²SCAN's barrier is from single points on the deciding structures, at 520 eV with 2×2×2 k-points. Those runs were made earlier, and aren't among the times below.", "known_error": "It missed 5 measured barriers in oxides by 0.42 eV on average (at worst 1.16 too low).", "barrier_eV": 0.08}, {"method": "HSE06", "program": "dft", "how": "r²SCAN's value, plus the change from r²SCAN to HSE06 in self-consistent single points, in 90 sites at 520 eV with one mean-value k-point.", "known_error": "It missed 5 measured barriers in oxides by 0.44 eV on average (at worst 1.17 too low).", "barrier_eV": 0.08}, {"method": "RPA+ on r²SCAN's orbitals", "program": "dft", "how": "r²SCAN's value, plus the change from r²SCAN to exact exchange with random-phase correlation and a local short-range correction, evaluated once on r²SCAN's orbitals. That is for the whole cell of 90 sites at 500 eV, without the cores' correlation, at the one k-point (½, ½, 0).", "known_error": "It missed 5 measured barriers in oxides by 0.47 eV on average (at worst 1.16 too low). Another k-point moved its change by up to 0.24 eV in a test with a small gap, and by 0.03 or less in four others.", "barrier_eV": 0.07, "each_run_with_its_scf": ["36.1 minutes on 32 vCPUs, with 29 GiB", "31.1 minutes on 32 vCPUs, with 29 GiB"]}, {"method": "RPA+ on HSE06's orbitals", "program": "dft", "how": "HSE06's value, plus the change from HSE06 to exact exchange with random-phase correlation and a local short-range correction, evaluated once on HSE06's orbitals. That is for the whole cell of 90 sites at 500 eV, without the cores' correlation, at the one k-point (½, ½, 0).", "known_error": "It missed 5 measured barriers in oxides by 0.47 eV on average (at worst 1.16 too low). Other k-points moved its change by up to 0.05 eV in five hops in Si and Ge.", "barrier_eV": 0.08, "each_run_with_its_scf": ["49.6 minutes on 60 vCPUs, with 43 GiB", "46.0 minutes on 60 vCPUs, with 43 GiB"]}, {"method": "CCSD(T) embedded in RPA+", "program": "dft", "how": "The value in RPA+ on HSE06's orbitals, plus the change when coupled cluster with singles, doubles and perturbative triples replaces it for 41 electrons on and around 1 Ni and 3 O, in the same cell and at the same k-point. It keeps about 8 to 11 virtual natural orbitals for each occupied one, with an MP2 correction for more. The rest of the crystal stays in RPA+.", "known_error": "It missed 5 measured barriers in oxides by 0.46 eV on average (at worst 1.13 too low). A larger region or more virtual orbitals moved it by up to 0.03 eV in five simple closed-shell hops.", "doubts": ["Some of these results are doubtful; see the notes after them."], "barrier_eV": 0.11, "each_run_with_its_scf_and_rpa": ["90.0 minutes on 60 vCPUs, with 43 GiB", "98.8 minutes on 60 vCPUs, with 43 GiB"], "notes_on_the_results": {"doubts": ["The program warned of embedding_open_shell_cut, as given below."]}}], "warnings_in_those_runs": {"correlation_precision": "With these settings, the correlated method runs partly below double precision.", "embedding_open_shell_cut": "Energy differences, such as spin gaps, can be wrong by several tenths of an eV."}, "structures": {"about": "r²SCAN's places in the smaller cell, in Å, of the atoms near the change, at the minimum and then at the saddle, where like atoms are paired by nearness. The saddle needn't lie beside the minimum, so the arrows needn't show a single hop, and an atom's periodic image may be nearer to the guest than the place that is shown. A star marks CCSD(T)'s region.", "unit_cell_ang": [[12.255, 0.0, 0.0], [0.0, 3.039, 0.0], [-1.386, 0.0, 5.64]], "supercell_ang": [[0.0, -9.117, 0.0], [7.513, -4.558, -5.64], [10.869, 0.0, 5.64]], "atoms": ["Ni* 0.00 0.00 0.00 → -0.16 0.43 0.06", "O* -1.65 -0.40 0.68 → -1.66 -0.41 0.67", "O* 1.30 1.22 -0.54 → 1.34 1.26 -0.55", "O* 1.04 -1.73 -0.53 → 1.00 -1.72 -0.54", "Ga -1.99 -0.36 -1.27 → -1.99 -0.38 -1.26", "Ga 1.64 1.22 1.35 → 1.66 1.23 1.38", "Ga 1.55 -0.33 -1.91 → 1.51 -0.33 -1.85", "O -1.36 2.64 0.68 → -1.33 2.57 0.66", "O -0.53 -0.34 -2.48 → -0.52 -0.34 -2.45", "Ga -1.79 1.19 1.92 → -1.83 1.18 1.97", "O 0.18 1.19 2.54 → 0.20 1.19 2.57", "Ga 1.54 -1.82 1.27 → 1.52 -1.81 1.24", "O 2.57 -0.33 1.56 → 2.56 -0.34 1.55", "Ga -1.83 2.69 -1.10 → -1.84 2.66 -1.12", "O 0.15 -1.84 2.52 → 0.15 -1.83 2.50", "O -2.88 1.21 -1.42 → -2.89 1.19 -1.43", "Ga -1.77 -1.91 1.89 → -1.76 -1.92 1.87"]}, "run_times": ["r²SCAN single point, in the DFT code, 2 runs (91 atoms): 17 to 19 s each on 16 vCPUs (AMD EPYC).", "HSE06 single point, in the DFT code, 2 runs (91 atoms): 183 to 198 s each on 16 vCPUs (AMD EPYC).", "RPA+ single point on r²SCAN's orbitals, in the DFT code, 2 runs (91 atoms): 1,865 to 2,168 s each on 32 vCPUs (AMD EPYC).", "RPA+ single point on HSE06's orbitals, in the DFT code, 2 runs (91 atoms): 2,764 to 2,978 s each on 60 vCPUs (Intel Xeon).", "CCSD(T) within RPA+ single point on HSE06's orbitals, in the DFT code, 2 runs (91 atoms): 5,402 to 5,930 s each on 60 vCPUs (Intel Xeon)."]}